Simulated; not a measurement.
{"formula": "C4H7NO2S", "space_group": "P2_12_12_1", "property": "Bader charges", "method": {"name": "r²SCAN+rVV10, with Bader's analysis of the density", "program": "our DFT code", "known_error": "In our tests on over 100 crystals, our DFT code's and VASP's mean charges of an element differed by 0.01 e in the median, and by about 0.3 e at most, in perchlorates, where our DFT code's match a calculation with all the electrons."}, "notes": ["Sites are numbered by element in the order of the structure's list, and are given only where an element's atoms differ by 0.05 e or more.", "A Bader charge is not an oxidation state: in a salt it's usually smaller, and in an alloy it also counts how the atoms share the space.", "Our own script averages the atoms' charges, and gives any maximum of the density on a bond between two like atoms of a non-metal or metalloid to those atoms.", "The remaining notes are on the crystal's structure and ground state.", "In a crystal of molecules, the gap in r²SCAN+rVV10 was typically 35 to 45% narrower than by G₀W₀ in our tests."], "values": {"mean_charges_e": {"C": 0.53, "H": 0.22, "O": -1.28, "N": -1.12, "S": 0.05}, "charges_of_unlike_sites_e": {"C1": -0.1, "C2": 1.78, "C3": 0.26, "C4": 0.17, "H1": 0.07, "H2": 0.54, "H3": 0.11, "H4": 0.13, "H5": 0.1, "H6": 0.07, "H7": 0.51}, "mean_basin_volumes_Å3": {"C": 7.4, "H": 4.8, "O": 17.0, "N": 10.3, "S": 25.3}}, "structure": {"cell": {"a": 5.618, "b": 9.655, "c": 9.793}, "sites": [["C", "4a", 0.0852, -0.0048, 0.3183], ["C", "4a", 0.0894, 0.5541, 0.416], ["C", "4a", 0.1319, 0.0102, 0.166], ["C", "4a", 0.1265, 0.8099, 0.7794], ["H", "4a", 0.0262, 0.3605, 0.6727], ["H", "4a", 0.0171, 0.9299, 0.6139], ["H", "4a", 0.0919, 0.4546, 0.1612], ["H", "4a", 0.0901, 0.7011, 0.7606], ["H", "4a", 0.1959, 0.9129, 0.1222], ["H", "4a", 0.2188, 0.9289, 0.3665], ["H", "4a", 0.2335, 0.8116, 0.5762], ["O", "4a", 0.0657, 0.6498, 0.5006], ["O", "4a", 0.2253, 0.5151, 0.8917], ["N", "4a", 0.1774, 0.8829, 0.6481], ["S", "4a", 0.1102, 0.171, 0.3827]], "relaxed_in": "r²SCAN+rVV10", "starting_structure": "a measured one from the Crystallography Open Database"}, "ground_state": {"method": "r²SCAN+rVV10", "program": "our DFT code", "energy_above_hull_meV_per_atom": 159, "magnetic_order": "none"}, "notes_on_the_results": {"notes": ["The remaining notes are on the crystal's structure and ground state.", "Its volume ends 5% smaller than in the measured structure from which it began. The calculation leaves out thermal and zero-point expansion."]}, "run_times": {"this_property": ["Our DFT code, r²SCAN+rVV10 single point with Bader charges (60 atoms, 72 k-points): 20 s on 16 vCPUs (AMD EPYC)."]}}